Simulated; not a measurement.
{"material": "Pt₅Ga₃ on In₂AsP(001)", "family": "metallic compounds on III–V and II–VI semiconductors", "design": {"semiconductor": "In2AsP", "face": "(001)", "contact": "Pt5Ga3"}, "name": "Pt₅Ga₃ on In₂AsP(001)", "semiconductor": "In2AsP", "semiconductor_face": "(001)", "contact": "Pt5Ga3", "contact_structure": "relaxed from COD 1523253", "contact_space_group": "Cmmm", "spin": "none, so any magnetic order is left out", "terminating_element": null, "segregated_element": null, "method": "Periodic cells of alternating semiconductor and contact, each with two interfaces and its own orientation of the contact, which takes the strain. The learned potential PET-MAD chose each cell's endings and arrangement. Our DFT code then relaxed all but the semiconductor's middle in r²SCAN (PAW, 480 eV). A barrier joins r²SCAN's Fermi level to the bulk's HSE06 band edges through the electrostatic potential in that middle, with spin–orbit coupling in the valence edge. It and the interface energy are means of the cell's two interfaces. The interface energy is against the bulk semiconductor and the strained contact, whose strain energy is the learned potential's, at the chemical potentials given, which are in the middle of any range that is left free, and against the pure element for any added atoms. That with no reservoir has each cell at the potentials that favour it least, of those that the two crystals allow with the difference between the two mixed elements held as given. A relaxation has settled once its forces are under 0.12 eV/Å and the next step promises under 0.03 eV, or once they are under 0.35 eV/Å and two steps have gained under 0.03 eV.", "check_against_measurements": {"summary": "This method failed its comparison with measurements on such contacts. Against 47 published barriers of cleanly laid contacts on III–V crystals, nearly all pure metals and two on an antimony-covered face, it was 0.30 eV off (root mean square), and 0.19 eV too low on average. The difference between two contacts on one crystal was 0.22 eV off, which is worse than the 0.17 eV of predicting none, though the difference between two semiconductors under one metal did beat that. These compounds, the ordered alloys and interface energies are unchecked. So these values are this method's, and aren't known to be a real contact's.", "properties": {}}, "notes": ["arsenic's chemical potential is against its layers as r²SCAN relaxed them, which lie much further apart than in grey arsenic", "every interface is clean and at 0 K; the search lets the outer 3 to 4 Å of each crystal mix, which for a reactive metal can take up most or all of the contact, as that may be only 11 Å thick", "the search is short and can miss the lowest arrangement, and the barriers have no image lowering or band bending", "the k-mesh is shifted to leave out the zone's centre, so states at a band's very edge aren't sampled; a negative barrier means that the Fermi level lies in the band, and its size is rough", "VASP supplied the band edges' small steps from the k-mesh to the true extrema, and the spin–orbit shift", "the two mixed elements' chemical potentials differ as the energies of formation of InAs and InP do, or as nearly as the contact allows", "In₂AsP is an ordered crystal, which stands for the alloy with equal parts"], "caution": "Some of these results are doubtful; see the notes after them.", "electron_barrier_eV": 0.03, "hole_barrier_eV": 0.72, "hse06_band_gap_eV": 0.75, "interface_energy_J_per_m2": 0.63, "interface_energy_with_no_reservoir_J_per_m2": 1.21, "values_are": "means over the cells", "cells_without_a_result": 0, "barrier_standard_error_eV": 0.14, "barrier_standard_error_is": "from the 0.14 eV by which such a contact's cells usually scatter", "chemical_potentials_against_the_elements_eV": {"In": -0.37, "As": -0.39, "P": -0.37, "Pt": -0.47, "Ga": -0.78}, "cells": [{"contact_face": "(110)", "contact_strains_percent": [3.8, -4.0], "area_angstrom2": 108.3, "formula": "As30Ga40In62P24Pt77", "electron_barrier_eV": 0.03, "hole_barrier_eV": 0.72, "interface_energy_J_per_m2": 0.63, "rough_electron_barriers_at_the_semiconductors_upper_and_lower_faces_from_the_field_in_its_middle_eV": [0.12, -0.05], "depth_of_the_deepest_atom_whose_bonding_differs_from_the_bulks_angstrom": 4.5, "k_mesh": [4, 2, 1], "largest_force_eV_per_angstrom": 0.043, "relaxation_settled": true, "thickest_mixed_layer_angstrom": 2.0, "contact_atoms": 117, "contact_atoms_over_3.6_angstrom_from_the_semiconductors": 77, "structure_from_the_learned_potential": {"lattice_angstrom": [[8.495, 4.248, 0.0], [-8.495, 8.496, 0.0], [0.015, -4.64, 45.453]], "species": ["Ga", "Ga", "Ga", "Ga", "Ga", "Pt", "Pt", "Pt", "Pt", "Pt", "Ga", "Pt", "Ga", "Pt", "Pt", "Pt", "Pt", "Ga", "Ga", "Ga", "Pt", "Pt", "Pt", "Pt", "In", "In", "In", "In", "In", "Pt", "Pt", "In", "In", "As", "As", "As", "As", "As", "As", "In", "In", "In", "In", "In", "In", "P", "P", "P", "P", "P", "P", "In", "In", "In", "In", "In", "In", "As", "As", "As", "As", "As", "As", "In", "In", "In", "In", "In", "In", "P", "P", "P", "P", "P", "P", "In", "In", "In", "In", "In", "In", "As", "As", "As", "As", "As", "As", "In", "In", "In", "In", "In", "In", "P", "P", "P", "P", "P", "P", "In", "In", "In", "In", "In", "In", "As", "As", "As", "As", "As", "As", "In", "In", "In", "In", "In", "In", "P", "P", "P", "P", "P", "P", "In", "In", "In", "In", "In", "In", "As", "As", "As", "Pt", "In", "As", "In", "As", "In", "In", "As", "In", "In", "In", "Pt", "Pt", "Pt", "Pt", "Pt", "Pt", "Pt", "Pt", "Pt", "Pt", "Ga", "Ga", "Ga", "Ga", "Ga", "Pt", "Pt", "Pt", "Pt", "Pt", "Pt", "Pt", "Ga", "Pt", "Pt", "Pt", "Ga", "Ga", "Ga", "Ga", "Pt", "Pt", "Pt", "Pt", "Pt", "Ga", "Ga", "Ga", "Ga", "Ga", "Pt", "Pt", "Pt", "Pt", "Pt", "Pt", "Pt", "Pt", "Pt", "Pt", "Ga", "Ga", "Ga", "Ga", "Ga", "Pt", "Pt", "Pt", "Pt", "Pt", "Pt", "Pt", "Pt", "Pt", "Pt", "Ga", "Ga", "Ga", "Ga", "Ga", "Pt", "Pt", "Pt", "Pt", "Pt", "Ga", "Ga", "Ga", "Ga", "Ga", "Pt", "Pt", "Pt", "Pt", "Pt", "Pt", "Pt", "Pt", "Pt", "Pt"], "cartesian_positions_angstrom": [[3.827, 2.827, -16.35], [0.314, 8.862, -16.384], [-1.474, 5.14, -16.1], [-6.342, 7.931, -16.324], [5.667, 6.11, -16.224], [2.34, 7.498, -15.862], [-3.819, 6.503, -16.016], [-0.119, 0.629, -16.012], [-1.923, 9.99, -15.893], [1.486, 3.944, -15.827], [-1.919, 7.708, -14.91], [-4.504, 9.007, -14.86], [-4.195, 4.251, -14.836], [-0.864, 2.922, -14.63], [2.091, 10.029, -14.687], [0.291, 6.248, -14.377], [6.191, 3.921, -14.545], [-0.103, 11.249, -14.565], [1.495, 1.853, -14.439], [2.824, 5.514, -14.4], [3.575, 3.122, -13.856], [-2.251, 5.219, -13.632], [5.115, 6.356, -13.741], [-6.754, 8.151, -13.215], [-4.376, 6.856, -13.073], [-2.743, 10.161, -13.063], [0.852, 8.459, -12.879], [-0.725, 0.903, -12.613], [0.031, 4.329, -12.389], [-1.727, 7.737, -12.468], [1.71, 2.06, -11.863], [4.576, 8.069, -11.771], [4.388, 4.665, -11.798], [-5.652, 8.467, -10.824], [2.099, 4.276, -10.613], [2.241, 8.505, -10.596], [-1.804, 4.272, -10.354], [6.538, 4.283, -10.399], [-2.908, 8.518, -10.466], [2.096, 6.453, -8.939], [-6.339, 6.452, -9.032], [-2.134, 10.596, -8.948], [-2.105, 2.138, -8.874], [-2.146, 6.43, -8.947], [2.109, 2.085, -9.003], [4.247, 6.372, -7.501], [-4.247, 6.372, -7.501], [0.0, 10.62, -7.501], [0.0, 2.124, -7.501], [0.0, 6.372, -7.501], [4.247, 2.124, -7.501], [-4.247, 4.248, -6.048], [-4.247, 8.496, -6.048], [0.0, 0.0, -6.048], [0.0, 4.248, -6.048], [0.0, 8.496, -6.048], [4.247, 4.248, -6.048], [2.124, 8.496, -4.501], [-6.371, 8.496, -4.501], [6.371, 4.248, -4.501], [-2.124, 4.248, -4.501], [-2.124, 8.496, -4.501], [2.124, 4.248, -4.501], [2.124, 6.372, -2.952], [-6.371, 6.372, -2.952], [-2.124, 10.62, -2.952], [-2.124, 2.124, -2.952], [-2.124, 6.372, -2.952], [2.124, 2.124, -2.952], [4.247, 6.372, -1.5], [-4.247, 6.372, -1.5], [0.0, 10.62, -1.5], [0.0, 2.124, -1.5], [0.0, 6.372, -1.5], [4.247, 2.124, -1.5], [-4.247, 4.248, -0.047], [-4.247, 8.496, -0.047], [0.0, 0.0, -0.047], [0.0, 4.248, -0.047], [0.0, 8.496, -0.047], [4.247, 4.248, -0.047], [2.124, 8.496, 1.5], [-6.371, 8.496, 1.5], [6.371, 4.248, 1.5], [-2.124, 4.248, 1.5], [-2.124, 8.496, 1.5], [2.124, 4.248, 1.5], [2.124, 6.372, 3.048], [-6.371, 6.372, 3.048], [-2.124, 10.62, 3.048], [-2.124, 2.124, 3.048], [-2.124, 6.372, 3.048], [2.124, 2.124, 3.048], [4.247, 6.372, 4.501], [-4.247, 6.372, 4.501], [0.0, 10.62, 4.501], [0.0, 2.124, 4.501], [0.0, 6.372, 4.501], [4.247, 2.124, 4.501], [-4.247, 4.248, 5.954], [-4.247, 8.496, 5.954], [0.0, 0.0, 5.954], [0.0, 4.248, 5.954], [0.0, 8.496, 5.954], [4.247, 4.248, 5.954], [2.124, 8.496, 7.501], [-6.371, 8.496, 7.501], [6.371, 4.248, 7.501], [-2.124, 4.248, 7.501], [-2.124, 8.496, 7.501], [2.124, 4.248, 7.501], [2.098, 6.353, 9.091], [-6.314, 6.37, 9.028], [-2.038, 10.622, 9.006], [-2.256, 2.148, 9.072], [-2.107, 6.329, 9.126], [2.105, 2.143, 8.968], [4.277, 2.231, 10.306], [-0.035, 2.222, 10.352], [0.067, 10.535, 10.479], [-4.265, 6.244, 10.59], [0.02, 6.251, 10.665], [4.15, 6.399, 10.668], [-4.216, 8.565, 11.613], [-8.317, 8.542, 11.618], [0.412, 8.414, 12.082], [4.196, 4.171, 12.022], [3.374, 8.454, 12.166], [0.417, 4.099, 12.091], [-2.047, 8.93, 13.081], [-6.269, 9.046, 13.223], [6.61, 4.778, 13.298], [2.357, 3.126, 13.691], [-1.6, 11.05, 14.647], [2.635, 5.401, 14.637], [0.054, 2.171, 14.646], [-4.344, 4.999, 14.708], [-3.087, 7.398, 14.898], [-1.152, 4.92, 15.51], [0.405, 8.374, 15.317], [5.331, 5.815, 15.488], [-6.47, 7.574, 15.544], [3.964, 2.196, 15.607], [1.078, 6.244, 16.418], [2.406, 9.268, 16.471], [-0.118, 10.403, 16.739], [-3.475, 3.95, 16.769], [-1.345, 7.474, 16.944], [3.289, 4.593, 16.906], [1.646, 1.516, 16.908], [-1.065, 2.477, 17.039], [-4.328, 8.397, 17.114], [5.915, 3.506, 17.069], [8.199, 4.358, 17.708], [1.104, 3.81, 17.861], [3.014, 7.073, 17.951], [-3.45, 6.205, 18.015], [-2.233, 9.593, 18.047], [-1.166, 4.898, 18.546], [-6.59, 7.498, 18.542], [0.75, 8.378, 18.602], [3.788, 2.353, 18.675], [5.293, 5.838, 18.642], [-0.472, 10.811, 19.559], [-3.714, 4.111, 19.565], [2.561, 9.67, 19.683], [2.897, 4.857, 19.631], [-1.732, 7.43, 19.732], [1.297, 1.52, 19.68], [-1.098, 2.59, 19.633], [0.648, 6.137, 19.645], [5.741, 3.61, 19.673], [-4.639, 8.53, 19.698], [7.537, 4.74, 20.986], [0.595, 3.957, 20.916], [-4.039, 6.464, 20.947], [2.412, 7.418, 20.87], [-2.817, 9.845, 20.767], [4.925, 6.054, 21.186], [-1.757, 5.203, 21.218], [-7.093, 7.79, 21.164], [0.046, 8.659, 21.176], [3.203, 2.674, 21.185], [-3.865, 4.037, 22.38], [-2.034, 7.744, 22.498], [1.204, 1.582, 22.463], [-0.572, 10.776, 22.389], [2.921, 4.997, 22.404], [-1.356, 2.78, 22.501], [0.412, 6.284, 22.468], [-4.802, 8.673, 22.434], [2.163, 9.839, 22.368], [5.421, 3.687, 22.378], [7.62, 4.665, 23.663], [0.867, 3.872, 23.625], [-4.064, 6.47, 23.644], [2.611, 7.277, 23.613], [-2.644, 9.87, 23.684], [5.092, 5.93, 24.08], [-1.691, 5.186, 23.885], [-6.916, 7.752, 24.063], [0.202, 8.584, 24.057], [3.415, 2.551, 23.872], [-4.002, 4.258, 25.13], [-2.163, 7.563, 25.268], [1.056, 1.701, 25.276], [-0.748, 11.025, 25.164], [2.719, 4.936, 25.19], [-1.563, 3.012, 25.152], [0.177, 6.325, 25.159], [-5.045, 8.992, 25.248], [2.02, 9.805, 25.166], [5.082, 3.705, 25.302], [6.951, 5.022, 26.254], [0.306, 4.124, 26.358], [-4.631, 6.786, 26.281], [2.128, 7.507, 26.218], [-3.003, 9.974, 26.35], [4.54, 6.282, 26.748], [-2.211, 5.436, 26.787], [-7.324, 7.959, 26.714], [-0.529, 8.926, 26.78], [2.616, 2.872, 26.966], [-4.256, 4.393, 27.882], [-2.597, 7.729, 28.09], [0.514, 1.465, 28.075], [-0.843, 11.227, 27.981], [2.487, 5.248, 27.934], [-1.763, 3.045, 27.9], [-0.035, 6.538, 27.762], [-5.138, 9.128, 27.978], [1.721, 9.918, 27.754], [4.937, 3.685, 28.022]]}, "structure_relaxed_in_r2scan": {"lattice_angstrom": [[8.495, 4.248, 0.0], [-8.495, 8.496, 0.0], [-0.001, -4.573, 45.455]], "species": ["Ga", "Ga", "Ga", "Ga", "Ga", "Pt", "Pt", "Pt", "Pt", "Pt", "Ga", "Pt", "Ga", "Pt", "Pt", "Pt", "Pt", "Ga", "Ga", "Ga", "Pt", "Pt", "Pt", "Pt", "In", "In", "In", "In", "In", "Pt", "Pt", "In", "In", "As", "As", "As", "As", "As", "As", "In", "In", "In", "In", "In", "In", "P", "P", "P", "P", "P", "P", "In", "In", "In", "In", "In", "In", "As", "As", "As", "As", "As", "As", "In", "In", "In", "In", "In", "In", "P", "P", "P", "P", "P", "P", "In", "In", "In", "In", "In", "In", "As", "As", "As", "As", "As", "As", "In", "In", "In", "In", "In", "In", "P", "P", "P", "P", "P", "P", "In", "In", "In", "In", "In", "In", "As", "As", "As", "As", "As", "As", "In", "In", "In", "In", "In", "In", "P", "P", "P", "P", "P", "P", "In", "In", "In", "In", "In", "In", "As", "As", "As", "Pt", "In", "As", "In", "As", "In", "In", "As", "In", "In", "In", "Pt", "Pt", "Pt", "Pt", "Pt", "Pt", "Pt", "Pt", "Pt", "Pt", "Ga", "Ga", "Ga", "Ga", "Ga", "Pt", "Pt", "Pt", "Pt", "Pt", "Pt", "Pt", "Ga", "Pt", "Pt", "Pt", "Ga", "Ga", "Ga", "Ga", "Pt", "Pt", "Pt", "Pt", "Pt", "Ga", "Ga", "Ga", "Ga", "Ga", "Pt", "Pt", "Pt", "Pt", "Pt", "Pt", "Pt", "Pt", "Pt", "Pt", "Ga", "Ga", "Ga", "Ga", "Ga", "Pt", "Pt", "Pt", "Pt", "Pt", "Pt", "Pt", "Pt", "Pt", "Pt", "Ga", "Ga", "Ga", "Ga", "Ga", "Pt", "Pt", "Pt", "Pt", "Pt", "Ga", "Ga", "Ga", "Ga", "Ga", "Pt", "Pt", "Pt", "Pt", "Pt", "Pt", "Pt", "Pt", "Pt", "Pt"], "cartesian_positions_angstrom": [[3.794, 2.768, -16.351], [0.337, 8.788, -16.374], [-1.454, 5.139, -16.162], [-6.393, 7.901, -16.279], [5.697, 6.082, -16.231], [2.451, 7.48, -15.926], [-3.82, 6.476, -16.028], [-0.173, 0.61, -16.046], [-1.871, 9.958, -15.857], [1.458, 3.909, -15.853], [-1.924, 7.699, -14.904], [-4.512, 8.982, -14.92], [-4.165, 4.259, -14.786], [-0.898, 2.93, -14.671], [2.081, 9.991, -14.713], [0.365, 6.283, -14.487], [6.156, 3.898, -14.568], [-0.104, 11.256, -14.548], [1.454, 1.817, -14.445], [2.835, 5.478, -14.457], [3.528, 3.087, -13.87], [-2.187, 5.334, -13.736], [5.113, 6.32, -13.76], [-6.774, 8.129, -13.199], [-4.381, 6.877, -13.075], [-2.79, 10.156, -13.093], [0.823, 8.438, -12.86], [-0.76, 0.912, -12.641], [0.034, 4.342, -12.455], [-1.774, 7.764, -12.422], [1.669, 2.02, -11.821], [4.636, 8.081, -11.8], [4.327, 4.654, -11.817], [-5.732, 8.434, -10.792], [2.032, 4.288, -10.638], [2.28, 8.516, -10.607], [-1.764, 4.266, -10.354], [6.497, 4.299, -10.424], [-2.888, 8.555, -10.432], [2.1, 6.467, -8.95], [-6.353, 6.444, -9.026], [-2.123, 10.626, -8.94], [-2.106, 2.146, -8.882], [-2.141, 6.427, -8.961], [2.114, 2.061, -9.008], [4.247, 6.372, -7.501], [-4.247, 6.372, -7.501], [0.0, 10.62, -7.501], [0.0, 2.124, -7.501], [0.0, 6.372, -7.501], [4.247, 2.124, -7.501], [-4.247, 4.248, -6.048], [-4.247, 8.496, -6.048], [0.0, 0.0, -6.048], [0.0, 4.248, -6.048], [0.0, 8.496, -6.048], [4.247, 4.248, -6.048], [2.124, 8.496, -4.501], [-6.371, 8.496, -4.501], [6.371, 4.248, -4.501], [-2.124, 4.248, -4.501], [-2.124, 8.496, -4.501], [2.124, 4.248, -4.501], [2.124, 6.372, -2.952], [-6.371, 6.372, -2.952], [-2.124, 10.62, -2.952], [-2.124, 2.124, -2.952], [-2.124, 6.372, -2.952], [2.124, 2.124, -2.952], [4.247, 6.372, -1.5], [-4.247, 6.372, -1.5], [0.0, 10.62, -1.5], [0.0, 2.124, -1.5], [0.0, 6.372, -1.5], [4.247, 2.124, -1.5], [-4.247, 4.248, -0.047], [-4.247, 8.496, -0.047], [0.0, 0.0, -0.047], [0.0, 4.248, -0.047], [0.0, 8.496, -0.047], [4.247, 4.248, -0.047], [2.124, 8.496, 1.5], [-6.371, 8.496, 1.5], [6.371, 4.248, 1.5], [-2.124, 4.248, 1.5], [-2.124, 8.496, 1.5], [2.124, 4.248, 1.5], [2.124, 6.372, 3.048], [-6.371, 6.372, 3.048], [-2.124, 10.62, 3.048], [-2.124, 2.124, 3.048], [-2.124, 6.372, 3.048], [2.124, 2.124, 3.048], [4.247, 6.372, 4.501], [-4.247, 6.372, 4.501], [0.0, 10.62, 4.501], [0.0, 2.124, 4.501], [0.0, 6.372, 4.501], [4.247, 2.124, 4.501], [-4.247, 4.248, 5.954], [-4.247, 8.496, 5.954], [0.0, 0.0, 5.954], [0.0, 4.248, 5.954], [0.0, 8.496, 5.954], [4.247, 4.248, 5.954], [2.124, 8.496, 7.501], [-6.371, 8.496, 7.501], [6.371, 4.248, 7.501], [-2.124, 4.248, 7.501], [-2.124, 8.496, 7.501], [2.124, 4.248, 7.501], [2.12, 6.351, 9.1], [-6.299, 6.372, 9.043], [-2.026, 10.623, 9.009], [-2.283, 2.142, 9.075], [-2.103, 6.328, 9.128], [2.144, 2.14, 8.959], [4.293, 2.221, 10.312], [-0.024, 2.183, 10.296], [0.069, 10.537, 10.476], [-4.245, 6.238, 10.594], [0.028, 6.243, 10.659], [4.16, 6.372, 10.694], [-4.218, 8.56, 11.624], [-8.292, 8.538, 11.612], [0.467, 8.42, 12.057], [4.175, 4.12, 12.061], [3.385, 8.456, 12.154], [0.49, 4.046, 11.982], [-2.024, 8.908, 13.054], [-6.264, 9.015, 13.238], [6.605, 4.799, 13.268], [2.286, 3.148, 13.753], [-1.627, 11.045, 14.637], [2.56, 5.427, 14.669], [0.034, 2.136, 14.679], [-4.337, 4.966, 14.717], [-3.095, 7.406, 14.907], [-1.097, 4.929, 15.75], [0.407, 8.358, 15.282], [5.284, 5.769, 15.498], [-6.471, 7.525, 15.552], [3.984, 2.142, 15.597], [1.095, 6.3, 16.515], [2.413, 9.184, 16.466], [-0.134, 10.353, 16.751], [-3.462, 3.911, 16.787], [-1.357, 7.531, 16.982], [3.204, 4.51, 16.908], [1.671, 1.492, 16.939], [-1.08, 2.433, 17.061], [-4.344, 8.357, 17.124], [5.883, 3.504, 17.063], [8.21, 4.292, 17.578], [1.108, 3.722, 18.011], [3.037, 7.04, 18.031], [-3.383, 6.186, 17.999], [-2.25, 9.614, 18.108], [-1.154, 4.857, 18.614], [-6.579, 7.552, 18.576], [0.733, 8.389, 18.624], [3.838, 2.329, 18.702], [5.302, 5.819, 18.626], [-0.436, 10.849, 19.577], [-3.715, 4.11, 19.576], [2.588, 9.691, 19.631], [2.92, 4.855, 19.651], [-1.723, 7.372, 19.785], [1.336, 1.57, 19.71], [-1.08, 2.534, 19.644], [0.654, 6.139, 19.647], [5.798, 3.623, 19.68], [-4.572, 8.479, 19.709], [7.577, 4.741, 21.041], [0.594, 3.97, 20.921], [-4.045, 6.422, 21.023], [2.386, 7.447, 20.855], [-2.783, 9.848, 20.755], [4.938, 6.029, 21.164], [-1.758, 5.184, 21.243], [-7.077, 7.784, 21.173], [0.047, 8.66, 21.181], [3.247, 2.659, 21.198], [-3.888, 3.963, 22.382], [-2.054, 7.783, 22.532], [1.224, 1.604, 22.463], [-0.573, 10.777, 22.402], [2.931, 5.013, 22.405], [-1.351, 2.79, 22.528], [0.409, 6.281, 22.494], [-4.807, 8.701, 22.401], [2.166, 9.821, 22.407], [5.425, 3.704, 22.377], [7.616, 4.698, 23.692], [0.876, 3.879, 23.624], [-4.094, 6.486, 23.66], [2.579, 7.286, 23.62], [-2.663, 9.902, 23.708], [5.107, 5.938, 24.119], [-1.748, 5.218, 23.848], [-6.9, 7.786, 24.054], [0.161, 8.603, 24.066], [3.414, 2.569, 23.894], [-4.02, 4.293, 25.122], [-2.208, 7.57, 25.289], [1.015, 1.723, 25.262], [-0.766, 11.075, 25.16], [2.707, 4.966, 25.181], [-1.579, 3.071, 25.17], [0.106, 6.338, 25.152], [-5.04, 9.011, 25.262], [1.971, 9.846, 25.157], [5.085, 3.715, 25.317], [6.92, 5.065, 26.287], [0.316, 4.155, 26.349], [-4.679, 6.789, 26.303], [2.06, 7.55, 26.163], [-3.006, 9.998, 26.388], [4.535, 6.286, 26.737], [-2.274, 5.475, 26.858], [-7.312, 7.995, 26.738], [-0.54, 8.937, 26.759], [2.611, 2.915, 26.929], [-4.349, 4.351, 27.841], [-2.664, 7.751, 28.102], [0.512, 1.561, 28.042], [-0.875, 11.276, 27.949], [2.45, 5.337, 27.906], [-1.782, 3.124, 27.884], [-0.07, 6.566, 27.74], [-5.175, 9.148, 27.952], [1.679, 9.931, 27.748], [4.881, 3.719, 28.022]]}}], "notes_on_the_results": {"notes": ["at electron barriers under 0.10 eV the Fermi level is inside r²SCAN's own conduction band, whose electrons may hold the barrier up", "in its cell the two crystals have mixed, so the interface isn't abrupt: the barrier there is that of the mixed layer found, and not of the contact's own crystal and face, and the interface energy includes the heat of that reaction, as far as this thin cell and short search let it go", "the search could add or remove atoms at the chemical potentials given, as if from a reservoir, and the interface energy includes what that gained; had the two crystals been their only source, with pure elements left over or the alloy's proportions shifted, the same cells would give 1.21 J/m², or less if those elements reacted in turn", "along (001) this ordered alloy is a stack of pure planes, and the search tried only three of each face's four endings, so which parent compound's layer meets the contact, and a surplus of up to a plane, may come from that limit or from only a slight preference"]}, "run_times": ["structure search with the learned potential PET-MAD (233 atoms): 1,980 s on 16 vCPUs (AMD EPYC).", "r²SCAN relaxation in our DFT code (233 atoms): 477 s on 60 vCPUs (Intel Xeon).", "r²SCAN single point in our DFT code (233 atoms): 1,123 s on 60 vCPUs (Intel Xeon)."]}